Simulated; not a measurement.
{"formula": "YSc2Rh", "space_group": "Pnma", "property": "magnetic ground state among collinear orders", "method": {"name": "r²SCAN", "program": "dft", "known_error": "On metals with no moment on V to Ni or in an f shell in our tests, it told rightly whether a magnet has a net moment or is an antiferromagnet in 4 of 7, gave moments to 7 of 18 that have no magnetic order, and made weak magnets' moments several times too large. Its competing phases and elements may have used any of our builds. Put on one zero, their energies agreed within 0.13 meV per atom in nine of ten, but about one magnetic run in fifty ended in another state."}, "notes": ["The moments are spins alone, and a site's is that within a sphere whose radius is about 0.4 of its atom's shortest bond."], "caution": "Some of these results are doubtful; see the notes after them.", "values": {"magnetic_order": "ferromagnetic", "kind_of_order_is_decided_in_this_method": true, "net_moment_μB_per_formula_unit": 0.57, "magnetisation_T": 0.071, "site_moments_μB": {"Y": 0.04, "Sc": 0.08}, "spin_polarisation_at_fermi_level_percent": -11, "list_of_orders": [{"order": "parallel spins", "energy_meV_per_magnetic_atom": 0}, {"order": "no moments", "energy_meV_per_magnetic_atom": 8.4}]}, "structure": {"cell": {"a": 6.904, "b": 8.939, "c": 6.03}, "sites": [["Y", "4c", 0.0324, 0.25, 0.124], ["Sc", "8d", 0.1735, 0.0625, 0.6652], ["Rh", "4c", 0.3867, 0.25, 0.9196]], "relaxed_in": "r²SCAN", "starting_structure": "a calculated one from the Alexandria database"}, "ground_state": {"method": "r²SCAN", "program": "dft", "energy_above_hull_meV_per_atom": 23}, "notes_on_the_results": {"notes": ["By their coarse meshes of k-points, the list's energies can be several meV off.", "The polarisation is averaged over about 0.1 eV, and is negative since it favours the minority spin.", "DFT often gives a metal weak moments that the real one lacks, so this one's may not be real.", "This is the lowest state found from 11 collinear starts. The list's distances and energies, per Sc, are from rougher runs with fewer k-points, on the structure relaxed from parallel spins. With the two compared states relaxed and with the full k-points, the best other state lies 7.5 meV per Sc higher. Most of the moment lies outside the spheres of the atoms that count as magnetic, so these energies aren't couplings between those atoms' spins."]}}